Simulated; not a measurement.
{"formula": "CaGdCuTe3", "space_group": "Cmcm", "property": "relaxed structure and formation energy", "method": {"name": "r²SCAN+rVV10", "program": "dft"}, "notes": ["A learned potential took the relaxation's first steps, and DFT finished it. No distortion of lower symmetry was looked for, except any that an order of spins or orbitals brings, so the crystal may be unstable against one.", "The values with spin–orbit coupling rest on a further run, with no atom moved and the spins started along c. All the others leave it out.", "The hull is built from a list of measured and predicted phases of these elements, in the same method. Most of those were relaxed by a learned potential and then loosely by DFT, which in a few left the potential's cell as it was.", "In our tests the cohesive energies of 22 transition metals missed by 0.4 eV per atom on average, and a compound carries its elements' errors in proportion.", "A label such as Te1 counts that element's sites, in the structure's order.", "Our list of phases has no other structure of this formula, so none was compared.", "Without spin–orbit coupling, a narrow gap in r²SCAN+rVV10 of a compound of Sb, Te, Hg or Tl can be too wide as well as too narrow.", "With spin–orbit coupling a gap in r²SCAN+rVV10 is usually too narrow, so it needn't be nearer the real one than the gap without.", "r²SCAN+rVV10 can choose the wrong magnetic order, or give one to a crystal that really has none."], "caution": "Some of these results are doubtful; see the notes after them.", "values": {"formation_energy_eV_per_atom": -1.33, "energy_above_hull_meV_per_atom": 15, "cohesive_energy_eV_per_atom": 4.35, "band_gap_eV": 0.77, "gap_is_direct": false, "least_direct_gap_eV": 1.03, "density_g_per_cm3": 6.27, "volume_Å3_per_atom": 28.4, "magnetic_order": "antiferromagnetic", "kind_of_order_is_decided_in_this_method": false, "net_moment_μB_per_formula_unit": 0.0, "formation_energy_with_spin_orbit_eV_per_atom": -1.322, "band_gap_with_spin_orbit_eV": 0.58, "dimensions_of_bonding": 3, "is_polar": false, "nearest_neighbours_Å": {"Cu–Te": 2.62, "Gd–Te": 3.07, "Ca–Te": 3.22}, "neighbours": {"Ca": "8 Te (6 at 3.22 and 2 at 4.01 Å) and 2 Cu at 3.71 Å [1 more Te at 4.64 Å]", "Gd": "6 Te (4 at 3.07 and 2 at 3.10 Å) and 4 Cu at 3.56 Å [GdTe₆ octahedron]", "Cu": "4 Te (2 at 2.62 and 2 at 2.66 Å) and 4 Gd at 3.56 Å [CuTe₄ tetrahedron, angles 100 to 113°]", "Te1": "2 Cu at 2.66 Å (106° apart), 2 Gd at 3.10 Å and 2 Ca at 3.22 Å", "Te2": "1 Cu at 2.62 Å, 2 Gd at 3.07 Å and 3 Ca (2 at 3.22 and 1 at 4.01 Å)"}, "lowest_mixture_of_other_formulas": [{"formula": "Gd2Te3", "space_group": "Pnma", "share_of_atoms": 0.417, "formation_energy_eV_per_atom": -1.648, "structure_is_from": "the Materials Project"}, {"formula": "CaTe", "space_group": "Fm-3m", "share_of_atoms": 0.333, "formation_energy_eV_per_atom": -1.927, "structure_is_from": "the Materials Project"}, {"formula": "Cu7Te4", "space_group": "P-3m1", "share_of_atoms": 0.229, "formation_energy_eV_per_atom": -0.071, "structure_is_from": "OQMD"}, {"formula": "Cu", "share_of_atoms": 0.021}], "energy_above_that_mixture_meV_per_atom": 15}, "structure": {"cell": {"a": 4.248, "b": 14.132, "c": 11.354}, "sites": [["Ca", "4c", 0, 0.2409, 0.25], ["Gd", "4a", 0, 0, 0], ["Cu", "4c", 0, 0.526, 0.25], ["Te", "4c", 0, 0.9127, 0.25], ["Te", "8f", 0, 0.3548, 0.5731]], "relaxed_in": "r²SCAN+rVV10", "before_relaxation": {"source": "a calculated one from the Alexandria database", "space_group": "Cmcm", "cell": {"a": 4.28, "b": 14.257, "c": 11.456}, "sites": [["Ca", "4c", 0, 0.2391, 0.25], ["Gd", "4a", 0, 0, 0], ["Cu", "4c", 0, 0.5258, 0.25], ["Te", "4c", 0, 0.9121, 0.25], ["Te", "8f", 0, 0.355, 0.573]]}}, "notes_on_the_results": {"notes": ["The lowest orders that were compared lie within 1 meV per magnetic atom of each other, so in this method the crystal would order only below about 10 K, if at all, unless other pairs of spins couple more strongly.", "Through its 8 Te, Ca shares faces with 2 Ca, edges with 4 Ca, 6 Gd and 3 Cu, and corners with 4 Gd and 4 Cu. Through its 6 Te, Gd shares edges with 6 Ca, 2 Gd and 4 Cu, and corners with 4 Ca and 2 Gd (Gd–Te–Gd 133°). Through its 4 Te, Cu shares edges with 3 Ca and 4 Gd, and corners with 4 Ca and 2 Cu (Cu–Te–Cu 106°).", "The formation energy is relative to fcc Ca, ferromagnetic hcp Gd, fcc Cu and trigonal Te.", "The magnetic order is undecided, since the lowest states are too close to rank with confidence.", "The gap depends on the order: in r²SCAN+rVV10 and on the same k-points, another state, with a net moment of 7.0 μB per formula unit, has a gap that is 0.22 eV narrower.", "The band gap is indirect, from Γ to the zone-boundary point k = (0, 1, 0). The least direct gap lies at a point near k = (0, 0.56, 0). Here k is in the reciprocal axes of the conventional cell."], "on_the_method": {"known_error": "On compounds with a large volume per atom in our tests, it missed measured formation enthalpies by 0.06 eV per atom and volumes by 1.7% on average. Its competing phases and elements may have used any of our builds. Put on one zero, their energies agreed within 0.13 meV per atom in nine of ten, but about one magnetic run in fifty ended in another state."}}, "run_times": {"relaxation_and_ground_state": ["The learned potential PET-OMat, first guess at the structure, which DFT may not use (12 atoms): 8 s on 4 vCPUs (AMD EPYC).", "r²SCAN+rVV10 single point (12 atoms, 24 k-points, spin-polarised): 22 s on 4 vCPUs (Intel Xeon).", "r²SCAN+rVV10 single point, 14 runs (spin-polarised): from 10 s (12 atoms, 81 k-points, light settings) to 75 s (24 atoms, 40 k-points, light settings) on 16 vCPUs (Intel Xeon), summing to 7.1 min.", "r²SCAN+rVV10 relaxation (12 atoms, 81 k-points, spin-polarised, 4 steps): 32 s on 16 vCPUs (Intel Xeon).", "r²SCAN+rVV10 single point with band energies, 4 runs (12 atoms, spin-polarised): from 19 s (48 k-points, bands at 12 k-points) to 79 s (108 k-points, bands at 139 k-points) on 16 vCPUs (Intel Xeon), summing to 2.5 min.", "r²SCAN+rVV10+SOC single point with band energies, 2 runs (12 atoms, 48 k-points): 45 s (bands at 12 k-points) and 80 s (with a search for the band edges over many further k-points) on 16 vCPUs (Intel Xeon).", "Together these used 3.3 vCPU-hours."]}}